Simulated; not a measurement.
{"formula": "SrGdCuTeSe2", "space_group": "Cmcm", "property": "magnetic ground state among collinear orders", "method": {"name": "r²SCAN+rVV10", "program": "dft", "known_error": "On compounds whose moments are Gd's in our tests, it told rightly whether a magnet has a net moment or is an antiferromagnet in 74 of 88, and gave a net moment to 14 of the 68 antiferromagnets. Its competing phases and elements may have used any of our builds. Put on one zero, their energies agreed within 0.13 meV per atom in nine of ten, but about one magnetic run in fifty ended in another state."}, "notes": ["The moments are spins alone, and a site's is that within a sphere whose radius is about 0.4 of its atom's shortest bond.", "The values with spin–orbit coupling rest on a further run, with no atom moved and the spins started along c. All the others leave it out.", "Without spin–orbit coupling, a narrow gap in r²SCAN+rVV10 of a compound of Sb, Te, Hg or Tl can be too wide as well as too narrow."], "caution": "Some of these results are doubtful; see the notes after them.", "values": {"magnetic_order": "antiferromagnetic", "kind_of_order_is_decided_in_this_method": false, "net_moment_μB_per_formula_unit": 0.0, "site_moments_μB": {"Gd": [6.99, -6.99]}, "with_spin_orbit": {"sizes_of_spin_moments_μB": {"Gd": 6.96}}, "without_it_on_the_same_k_points": {"sizes_of_spin_moments_μB": {"Gd": 6.98}}, "list_of_orders": [{"order": "the ground state's order (spins opposed in all of the Gd–Gd pairs at 4.15 Å, all at 5.59 Å and half at 7.26 Å)", "energy_meV_per_magnetic_atom": -0.7}, {"order": "spins opposed in all of the Gd–Gd pairs at 4.15 Å, half at 5.59 Å and half at 7.26 Å", "energy_meV_per_magnetic_atom": -0.6}, {"order": "spins opposed in all of the Gd–Gd pairs at 4.15 Å, none at 5.59 Å and half at 7.26 Å", "energy_meV_per_magnetic_atom": -0.6}, {"order": "spins opposed in none of the Gd–Gd pairs at 4.15 Å, all at 5.59 Å and none at 7.26 Å", "energy_meV_per_magnetic_atom": -0.4}, {"order": "parallel spins", "energy_meV_per_magnetic_atom": 0}]}, "structure": {"cell": {"a": 4.147, "b": 13.925, "c": 11.19}, "sites": [["Sr", "4c", 0, 0.2256, 0.25], ["Gd", "4a", 0, 0, 0], ["Cu", "4c", 0, 0.5259, 0.25], ["Te", "4c", 0, 0.9099, 0.25], ["Se", "8f", 0, 0.3683, 0.5745]], "relaxed_in": "r²SCAN+rVV10", "starting_structure": "a calculated one from the Open Quantum Materials Database"}, "ground_state": {"method": "r²SCAN+rVV10", "program": "dft", "energy_above_hull_meV_per_atom": 23}, "notes_on_the_results": {"notes": ["By their coarse meshes of k-points, the list's energies can be several meV off.", "The lowest orders that were compared lie within 1 meV per magnetic atom of each other, so in this method the crystal would order only below about 10 K, if at all, unless other pairs of spins couple more strongly.", "The magnetic order is undecided, since the lowest states are too close to rank with confidence. One of them has a net moment of 7.0 μB per formula unit, and the values are for another. Spins are opposed in all of the Gd–Gd pairs at 4.15 Å and in all at 5.59 Å. The spins form alternating (112) layers, 3.2 Å apart.", "This is the lowest state found from nine collinear starts. The list's distances and energies, per Gd, are from rougher runs with fewer k-points, on the structure relaxed from parallel spins. With the full k-points, and relaxed only where that promised a gain, this state lies 0.5 meV per Gd below parallel spins. Relaxing this order promised next to no gain, so its structure is the one to which the parallel start relaxed. The gap depends on the order: in r²SCAN+rVV10 and on the same k-points, another state, with a net moment of 7.0 μB per formula unit, has a gap that is 0.26 eV narrower. The list leaves out further states, from −0.4 up."]}}